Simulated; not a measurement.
{"material": "amorphous Zr₀.₉Sc₀.₁O₁.₉₅ on InAs", "family": "amorphous insulators on silicon, germanium and other cubic channels", "design": {"channel": "InAs", "host": "Zr", "guest": "Sc", "share": 0.1, "nitrogen": 0}, "what": "one periodic stack of amorphous Zr₀.₉Sc₀.₁O₁.₉₅ and InAs(001), with two interfaces", "formula": "In48Sc6Zr49As40O119", "method": "A stack is periodic, with two abrupt interfaces on InAs(001), and has no native oxide, interlayer, hydrogen or fixed charge. Both of the channel's faces end in In. The insulator has just enough extra anions to take the electrons of the faces' cut bonds. The insulator was melted and quenched between the faces by the learned potential PET-MAD, with every mass set to 25 u, under restraints that keep the channel whole, its back bonds free of anions, the anions apart and the film unpolarised. Then r²SCAN relaxed it for up to about eight steps at one k-point, with the channel's inner planes held, and lined up the two sides by the potentials at their atoms. The insulator's edges are medians over 6 cells of the glass alone, which PET-MAD quenched and r²SCAN relaxed. They are from PBE0 with 1/ε∞ of exact exchange, in one snapshot of PET-MAD's zero-point and 300 K vibrations. The channel's edges are HSE06's at r²SCAN's lattice, with the valence edge raised as spin–orbit coupling raises r²SCAN's. The code is our DFT code, but for the channel's lattice and spin–orbit shift and the glass's ε∞, which are VASP's.", "check_against_measurements": {"summary": "This method failed its check, against internal photoemission from one group on 12 channels and photoemission from seven groups on silicon. Between channels, a change in the insulator's conduction edge over the channel's valence edge was 0.68 eV off (root mean square), where 0.5 was allowed and predicting no change gives 0.70. A change of insulator was 0.69 eV off for electrons, against 0.64, and 0.87 for holes, against 0.92. Without silica, both were about twice as far off as predicting no change. Against internal photoemission, the conduction edges of insulators other than silica lay 0.5 eV too low on silicon, on average, and 0.5 eV too high on germanium. Barriers for holes were 0.7 eV too high on average, and Al₂O₃'s and HfO₂'s on silicon 0.9 to 2.3 eV too high. Nine of the alloy channels weren't compared, SiGe among them. The channel's gap, which the barrier for electrons subtracts, is unchecked, as are the density, the permittivity and the bonds.", "properties": {}}, "caveats": ["The potential feels no long-range field, and it sets where the ions near the interface end up, and so the interface's dipole. Melting eight pairs again in r²SCAN moved their mean barriers by up to 0.7 eV, and the standard errors leave that out.", "A stack has a gap if r²SCAN gives it over 0.3 eV at its one k-point. The others are averaged in, and the mean is unsound if they are the majority.", "By our own rule, a cell is partly crystallised if its cations' strongest Bragg peak is over half a perfect crystal's. Glassy ones have 0.15 to 0.4 of it, and some lie between.", "The hybrid's gaps of these glasses can miss those of real films by about 2 eV either way. Silica's is 9.9 eV against a measured 8.9 (Afanas'ev and Stesmans, 2000)."], "this_stack": {"electron_barrier_ev": 2.649, "hole_barrier_ev": 2.736, "r2scan_gap_at_one_k_point_ev": 1.287}, "mean_of_all_stacks": {"electron_barrier_ev": 2.881, "hole_barrier_ev": 2.504, "percent_with_a_gap": 100.0}, "partly_crystallised": false, "strongest_bragg_peak_of_the_cations": 0.235, "mean_atom_of_the_channel_faces": {"bonds_to_insulator_anions": 2.562, "bonds_to_insulator_cations": 0.188, "bonds_along_the_face": 0.0, "share_with_under_four_bonds": 0.0}, "largest_force_left_ev_angstrom": 0.218, "quench_ps": 14.1, "structure_from_learned_potential": {"lattice_angstrom": [[12.219, 0.0, 0.0], [0.0, 12.219, 0.0], [0.0, 0.0, 33.589]], "sites_fractional": [["In", 0.0149, 0.9799, 0.4609], ["In", 0.2297, 0.2136, 0.4379], ["In", 0.9612, 0.5005, 0.4645], ["In", 0.2932, 0.7939, 0.4597], ["In", 0.5358, 0.993, 0.4602], ["In", 0.738, 0.2367, 0.4602], ["In", 0.5225, 0.5206, 0.4446], ["In", 0.7675, 0.7548, 0.4497], ["As", 0.1118, 0.3786, 0.4136], ["As", 0.3913, 0.1068, 0.407], ["As", 0.1373, 0.8694, 0.411], ["As", 0.3715, 0.6357, 0.4104], ["As", 0.6274, 0.3644, 0.4093], ["As", 0.8813, 0.1173, 0.4171], ["As", 0.6344, 0.8754, 0.4077], ["As", 0.8819, 0.6186, 0.4066], ["In", 0.9957, 0.2483, 0.3661], ["In", 0.2515, 0.9984, 0.3629], ["In", 0.0072, 0.7499, 0.3643], ["In", 0.2442, 0.4971, 0.3656], ["In", 0.4974, 0.2476, 0.3631], ["In", 0.7585, 0.0076, 0.3645], ["In", 0.5005, 0.7517, 0.3632], ["In", 0.7492, 0.496, 0.3638], ["As", 0.125, 0.125, 0.3183], ["As", 0.375, 0.375, 0.3183], ["As", 0.125, 0.625, 0.3183], ["As", 0.375, 0.875, 0.3183], ["As", 0.625, 0.125, 0.3183], ["As", 0.875, 0.375, 0.3183], ["As", 0.625, 0.625, 0.3183], ["As", 0.875, 0.875, 0.3183], ["In", 0.0, 0.0, 0.2728], ["In", 0.25, 0.25, 0.2728], ["In", 0.0, 0.5, 0.2728], ["In", 0.25, 0.75, 0.2728], ["In", 0.5, 0.0, 0.2728], ["In", 0.75, 0.25, 0.2728], ["In", 0.5, 0.5, 0.2728], ["In", 0.75, 0.75, 0.2728], ["As", 0.125, 0.375, 0.2274], ["As", 0.375, 0.125, 0.2274], ["As", 0.125, 0.875, 0.2274], ["As", 0.375, 0.625, 0.2274], ["As", 0.625, 0.375, 0.2274], ["As", 0.875, 0.125, 0.2274], ["As", 0.625, 0.875, 0.2274], ["As", 0.875, 0.625, 0.2274], ["In", 0.0, 0.25, 0.1819], ["In", 0.25, 0.0, 0.1819], ["In", 0.0, 0.75, 0.1819], ["In", 0.25, 0.5, 0.1819], ["In", 0.5, 0.25, 0.1819], ["In", 0.75, 0.0, 0.1819], ["In", 0.5, 0.75, 0.1819], ["In", 0.75, 0.5, 0.1819], ["As", 0.125, 0.125, 0.1364], ["As", 0.375, 0.375, 0.1364], ["As", 0.125, 0.625, 0.1364], ["As", 0.375, 0.875, 0.1364], ["As", 0.625, 0.125, 0.1364], ["As", 0.875, 0.375, 0.1364], ["As", 0.625, 0.625, 0.1364], ["As", 0.875, 0.875, 0.1364], ["In", 0.0021, 0.9983, 0.0856], ["In", 0.2433, 0.2579, 0.0927], ["In", 0.9915, 0.51, 0.0911], ["In", 0.243, 0.7595, 0.0871], ["In", 0.4997, 0.0004, 0.0917], ["In", 0.7564, 0.2464, 0.091], ["In", 0.4905, 0.5118, 0.0891], ["In", 0.7505, 0.7509, 0.0893], ["As", 0.1276, 0.3938, 0.0487], ["As", 0.3707, 0.1328, 0.0501], ["As", 0.1309, 0.8891, 0.0318], ["As", 0.3758, 0.6483, 0.0401], ["As", 0.6314, 0.381, 0.0489], ["As", 0.8881, 0.1398, 0.0393], ["As", 0.6305, 0.8855, 0.0457], ["As", 0.8791, 0.6338, 0.0388], ["In", 0.0294, 0.2732, 0.9956], ["In", 0.2712, 0.0414, 0.9888], ["In", 0.0111, 0.7468, 0.986], ["In", 0.2291, 0.5333, 0.0001], ["In", 0.5004, 0.2573, 0.008], ["In", 0.7313, 0.0405, 0.9993], ["In", 0.4994, 0.7942, 0.9908], ["In", 0.7705, 0.477, 0.0009], ["Zr", 0.5968, 0.4086, 0.7724], ["O", 0.3451, 0.545, 0.9142], ["O", 0.3595, 0.7622, 0.6021], ["Zr", 0.8176, 0.5772, 0.7057], ["O", 0.6575, 0.6423, 0.7067], ["Zr", 0.8533, 0.4295, 0.917], ["Zr", 0.9626, 0.0387, 0.825], ["Sc", 0.4396, 0.8913, 0.5489], ["Zr", 0.8751, 0.7866, 0.7944], ["O", 0.1503, 0.3705, 0.6556], ["Zr", 0.7472, 0.181, 0.7874], ["O", 0.7487, 0.755, 0.5165], ["O", 0.7699, 0.0512, 0.9353], ["O", 0.7717, 0.3589, 0.7862], ["Zr", 0.9817, 0.3964, 0.6687], ["Zr", 0.1054, 0.4026, 0.7574], ["Sc", 0.5193, 0.6972, 0.6093], ["O", 0.4602, 0.6623, 0.6634], ["O", 0.3425, 0.2691, 0.6217], ["O", 0.7789, 0.4849, 0.8621], ["O", 0.4268, 0.3553, 0.8904], ["O", 0.6685, 0.1583, 0.6507], ["O", 0.1613, 0.778, 0.6324], ["O", 0.9191, 0.1582, 0.7803], ["Zr", 0.7253, 0.1498, 0.8874], ["Zr", 0.336, 0.5629, 0.5327], ["Sc", 0.7443, 0.8885, 0.9206], ["O", 0.6863, 0.0293, 0.5867], ["O", 0.6564, 0.0303, 0.7839], ["O", 0.8506, 0.3699, 0.4788], ["O", 0.9018, 0.4273, 0.5784], ["Zr", 0.2128, 0.7855, 0.573], ["Zr", 0.6806, 0.9587, 0.728], ["O", 0.9708, 0.8834, 0.6361], ["Zr", 0.053, 0.0717, 0.5614], ["O", 0.6806, 0.6899, 0.5873], ["O", 0.6151, 0.8964, 0.9548], ["O", 0.7722, 0.116, 0.7264], ["Sc", 0.394, 0.492, 0.8576], ["O", 0.5927, 0.5223, 0.621], ["O", 0.4017, 0.9274, 0.9664], ["O", 0.8127, 0.2782, 0.8972], ["O", 0.2736, 0.9345, 0.5528], ["O", 0.1316, 0.0267, 0.8047], ["O", 0.951, 0.0617, 0.6694], ["O", 0.0956, 0.0464, 0.7249], ["O", 0.3725, 0.1534, 0.8221], ["O", 0.5551, 0.159, 0.8982], ["O", 0.5514, 0.8717, 0.6043], ["Zr", 0.3651, 0.0405, 0.6995], ["O", 0.1654, 0.0734, 0.4741], ["Zr", 0.6293, 0.6225, 0.523], ["O", 0.1376, 0.0185, 0.6098], ["Zr", 0.9263, 0.7199, 0.8912], ["Zr", 0.2556, 0.1286, 0.784], ["Zr", 0.2999, 0.0777, 0.5129], ["O", 0.4405, 0.0725, 0.5475], ["O", 0.3313, 0.1838, 0.7309], ["O", 0.283, 0.7232, 0.5166], ["O", 0.651, 0.6253, 0.4635], ["O", 0.5522, 0.8528, 0.7549], ["Zr", 0.2916, 0.2859, 0.9364], ["O", 0.2042, 0.6037, 0.5741], ["Zr", 0.6982, 0.2661, 0.6932], ["O", 0.9163, 0.5865, 0.9221], ["Zr", 0.307, 0.7513, 0.6668], ["O", 0.4862, 0.5362, 0.5064], ["O", 0.0349, 0.4234, 0.8912], ["O", 0.598, 0.1408, 0.4817], ["Zr", 0.2772, 0.2931, 0.6829], ["O", 0.1979, 0.4219, 0.9519], ["O", 0.3701, 0.1326, 0.944], ["O", 0.2365, 0.1303, 0.6669], ["O", 0.3862, 0.9285, 0.4855], ["Zr", 0.0868, 0.3041, 0.852], ["O", 0.0051, 0.4308, 0.8074], ["Sc", 0.2891, 0.11, 0.6105], ["O", 0.0558, 0.5487, 0.628], ["Zr", 0.1026, 0.9656, 0.6687], ["O", 0.0332, 0.4256, 0.5155], ["Zr", 0.5864, 0.0211, 0.6403], ["Zr", 0.8489, 0.4937, 0.8068], ["O", 0.6781, 0.7656, 0.8195], ["O", 0.4715, 0.6796, 0.7888], ["O", 0.0845, 0.6729, 0.8723], ["O", 0.8393, 0.617, 0.7636], ["O", 0.1309, 0.6343, 0.9596], ["O", 0.1715, 0.1957, 0.9697], ["O", 0.233, 0.5336, 0.8483], ["Zr", 0.9225, 0.7879, 0.5302], ["O", 0.6891, 0.4404, 0.7139], ["O", 0.3072, 0.9724, 0.7542], ["O", 0.4778, 0.3874, 0.8147], ["O", 0.2536, 0.3968, 0.7297], ["O", 0.6192, 0.2547, 0.748], ["Zr", 0.3894, 0.8182, 0.7769], ["O", 0.2091, 0.1584, 0.5574], ["O", 0.0227, 0.2195, 0.5291], ["O", 0.2222, 0.2865, 0.8827], ["Zr", 0.5007, 0.5077, 0.9374], ["O", 0.5831, 0.1202, 0.9818], ["O", 0.6375, 0.9648, 0.88], ["O", 0.7124, 0.4974, 0.5457], ["O", 0.8394, 0.8792, 0.5748], ["O", 0.7248, 0.9436, 0.6664], ["Zr", 0.5519, 0.5144, 0.6825], ["Zr", 0.6841, 0.6244, 0.8595], ["Zr", 0.1123, 0.8934, 0.762], ["O", 0.3344, 0.7305, 0.7262], ["O", 0.2519, 0.4573, 0.5053], ["O", 0.915, 0.8222, 0.9394], ["Zr", 0.1517, 0.6572, 0.8149], ["O", 0.5942, 0.9443, 0.522], ["O", 0.0191, 0.163, 0.8589], ["O", 0.2823, 0.9186, 0.6735], ["O", 0.0593, 0.2832, 0.7163], ["Zr", 0.1584, 0.5383, 0.9079], ["O", 0.9762, 0.4817, 0.7175], ["Zr", 0.6102, 0.1321, 0.5437], ["O", 0.4268, 0.0601, 0.6381], ["Zr", 0.0301, 0.5445, 0.5633], ["Sc", 0.3126, 0.5537, 0.7261], ["O", 0.2962, 0.2397, 0.4959], ["O", 0.7587, 0.8249, 0.7502], ["Zr", 0.4781, 0.3612, 0.6117], ["O", 0.4808, 0.4954, 0.7371], ["Zr", 0.6037, 0.9185, 0.8247], ["O", 0.1008, 0.8374, 0.7071], ["Zr", 0.956, 0.1501, 0.7203], ["O", 0.9026, 0.3777, 0.9726], ["O", 0.907, 0.8413, 0.4726], ["O", 0.5171, 0.7369, 0.5442], ["O", 0.8657, 0.6563, 0.8364], ["O", 0.2372, 0.6008, 0.673], ["O", 0.5524, 0.2622, 0.5734], ["O", 0.2327, 0.7914, 0.7999], ["O", 0.7569, 0.2155, 0.5262], ["O", 0.3722, 0.4379, 0.664], ["O", 0.4261, 0.3704, 0.9687], ["Zr", 0.6219, 0.6989, 0.7638], ["O", 0.5239, 0.6417, 0.9639], ["O", 0.032, 0.7416, 0.7848], ["Zr", 0.8513, 0.9948, 0.6258], ["O", 0.052, 0.7475, 0.5675], ["O", 0.1813, 0.5586, 0.7668], ["O", 0.3818, 0.4874, 0.5855], ["O", 0.6402, 0.2267, 0.8329], ["O", 0.9089, 0.877, 0.8469], ["O", 0.804, 0.0893, 0.8389], ["O", 0.1621, 0.2744, 0.7948], ["O", 0.4494, 0.9016, 0.8256], ["O", 0.8683, 0.277, 0.6843], ["O", 0.6618, 0.5519, 0.7987], ["O", 0.5651, 0.3453, 0.6636], ["O", 0.8901, 0.6925, 0.6759], ["O", 0.5342, 0.0086, 0.701], ["O", 0.0213, 0.9445, 0.5251], ["Zr", 0.9975, 0.7176, 0.6333], ["Zr", 0.4828, 0.2454, 0.8505], ["Zr", 0.5137, 0.0335, 0.9383], ["O", 0.6986, 0.4705, 0.9431], ["Zr", 0.8885, 0.3164, 0.5337], ["Zr", 0.6799, 0.8558, 0.5631], ["O", 0.5418, 0.56, 0.8788], ["O", 0.8949, 0.6442, 0.5892], ["O", 0.9171, 0.1061, 0.5892], ["O", 0.1517, 0.4021, 0.5786], ["Zr", 0.7658, 0.5402, 0.5993], ["O", 0.834, 0.4809, 0.6532], ["Zr", 0.2331, 0.4946, 0.6245], ["O", 0.7452, 0.7348, 0.8966], ["O", 0.9509, 0.9342, 0.7739], ["O", 0.9632, 0.6259, 0.512], ["Zr", 0.1694, 0.3225, 0.529]]}, "structure_after_r2scan": {"lattice_angstrom": [[12.219, 0.0, 0.0], [0.0, 12.219, 0.0], [0.0, 0.0, 33.589]], "sites_fractional": [["In", 0.0082, 0.9738, 0.4619], ["In", 0.2236, 0.2087, 0.44], ["In", 0.9601, 0.498, 0.4644], ["In", 0.2751, 0.7789, 0.4581], ["In", 0.5205, 0.9909, 0.4654], ["In", 0.7416, 0.2319, 0.4599], ["In", 0.517, 0.5116, 0.4455], ["In", 0.7557, 0.7509, 0.4527], ["As", 0.11, 0.3761, 0.4144], ["As", 0.3879, 0.1066, 0.4091], ["As", 0.128, 0.8648, 0.4101], ["As", 0.3689, 0.6296, 0.4104], ["As", 0.6259, 0.3595, 0.4097], ["As", 0.8817, 0.113, 0.4166], ["As", 0.6249, 0.876, 0.4107], ["As", 0.8742, 0.6186, 0.4081], ["In", 0.9947, 0.2468, 0.3662], ["In", 0.2502, 0.9961, 0.3641], ["In", 0.9998, 0.7444, 0.3641], ["In", 0.2417, 0.493, 0.3658], ["In", 0.4946, 0.2447, 0.3636], ["In", 0.7529, 0.0021, 0.3659], ["In", 0.5, 0.751, 0.3642], ["In", 0.7464, 0.4935, 0.3644], ["As", 0.125, 0.125, 0.3183], ["As", 0.375, 0.375, 0.3183], ["As", 0.125, 0.625, 0.3183], ["As", 0.375, 0.875, 0.3183], ["As", 0.625, 0.125, 0.3183], ["As", 0.875, 0.375, 0.3183], ["As", 0.625, 0.625, 0.3183], ["As", 0.875, 0.875, 0.3183], ["In", 0.0, 0.0, 0.2728], ["In", 0.25, 0.25, 0.2728], ["In", 0.0, 0.5, 0.2728], ["In", 0.25, 0.75, 0.2728], ["In", 0.5, 0.0, 0.2728], ["In", 0.75, 0.25, 0.2728], ["In", 0.5, 0.5, 0.2728], ["In", 0.75, 0.75, 0.2728], ["As", 0.125, 0.375, 0.2274], ["As", 0.375, 0.125, 0.2274], ["As", 0.125, 0.875, 0.2274], ["As", 0.375, 0.625, 0.2274], ["As", 0.625, 0.375, 0.2274], ["As", 0.875, 0.125, 0.2274], ["As", 0.625, 0.875, 0.2274], ["As", 0.875, 0.625, 0.2274], ["In", 0.0, 0.25, 0.1819], ["In", 0.25, 0.0, 0.1819], ["In", 0.0, 0.75, 0.1819], ["In", 0.25, 0.5, 0.1819], ["In", 0.5, 0.25, 0.1819], ["In", 0.75, 0.0, 0.1819], ["In", 0.5, 0.75, 0.1819], ["In", 0.75, 0.5, 0.1819], ["As", 0.125, 0.125, 0.1364], ["As", 0.375, 0.375, 0.1364], ["As", 0.125, 0.625, 0.1364], ["As", 0.375, 0.875, 0.1364], ["As", 0.625, 0.125, 0.1364], ["As", 0.875, 0.375, 0.1364], ["As", 0.625, 0.625, 0.1364], ["As", 0.875, 0.875, 0.1364], ["In", 0.9965, 0.0004, 0.0856], ["In", 0.2438, 0.2567, 0.0939], ["In", 0.989, 0.511, 0.0917], ["In", 0.2397, 0.7608, 0.0872], ["In", 0.503, 0.996, 0.0908], ["In", 0.7569, 0.2459, 0.091], ["In", 0.49, 0.5121, 0.0895], ["In", 0.7478, 0.7535, 0.0886], ["As", 0.1266, 0.3925, 0.0519], ["As", 0.3634, 0.125, 0.0525], ["As", 0.122, 0.885, 0.033], ["As", 0.3688, 0.6431, 0.0408], ["As", 0.6301, 0.3819, 0.0503], ["As", 0.8907, 0.1465, 0.0393], ["As", 0.6271, 0.8795, 0.0417], ["As", 0.8756, 0.6304, 0.0391], ["In", 0.0392, 0.288, 0.9926], ["In", 0.2512, 0.0427, 0.9918], ["In", 0.0096, 0.7348, 0.9865], ["In", 0.2235, 0.5253, 0.9998], ["In", 0.4955, 0.2519, 0.0142], ["In", 0.7336, 0.0434, 0.0017], ["In", 0.4795, 0.7836, 0.9901], ["In", 0.7695, 0.4743, 0.0006], ["Zr", 0.5862, 0.3858, 0.7744], ["O", 0.3213, 0.4876, 0.9201], ["O", 0.3502, 0.7432, 0.6082], ["Zr", 0.8128, 0.5546, 0.7085], ["O", 0.6532, 0.6229, 0.7095], ["Zr", 0.846, 0.4004, 0.9165], ["Zr", 0.9596, 0.0163, 0.8272], ["Sc", 0.4185, 0.8383, 0.5372], ["Zr", 0.8673, 0.7658, 0.7975], ["O", 0.1346, 0.351, 0.6533], ["Zr", 0.7452, 0.1613, 0.7892], ["O", 0.7453, 0.7384, 0.5187], ["O", 0.752, 0.0241, 0.9393], ["O", 0.7626, 0.3359, 0.7904], ["Zr", 0.97, 0.376, 0.6679], ["Zr", 0.0966, 0.3819, 0.7575], ["Sc", 0.5144, 0.6759, 0.6131], ["O", 0.4522, 0.6364, 0.6678], ["O", 0.3348, 0.2346, 0.6248], ["O", 0.7649, 0.4605, 0.8647], ["O", 0.4281, 0.3162, 0.8944], ["O", 0.6583, 0.1382, 0.652], ["O", 0.152, 0.7621, 0.6376], ["O", 0.9188, 0.1388, 0.7816], ["Zr", 0.7137, 0.1152, 0.888], ["Zr", 0.3388, 0.5563, 0.537], ["Sc", 0.7228, 0.863, 0.923], ["O", 0.6579, 0.016, 0.5828], ["O", 0.6542, 0.0123, 0.7851], ["O", 0.8495, 0.3675, 0.4777], ["O", 0.9042, 0.4209, 0.5814], ["Zr", 0.2048, 0.7851, 0.5807], ["Zr", 0.6751, 0.9413, 0.7293], ["O", 0.9625, 0.8628, 0.6406], ["Zr", 0.0421, 0.0634, 0.5629], ["O", 0.6733, 0.6708, 0.5849], ["O", 0.5743, 0.8775, 0.9473], ["O", 0.7692, 0.0974, 0.7281], ["Sc", 0.3797, 0.4542, 0.8632], ["O", 0.5948, 0.5136, 0.6253], ["O", 0.3776, 0.9261, 0.9743], ["O", 0.7897, 0.2494, 0.9043], ["O", 0.2905, 0.9311, 0.5601], ["O", 0.1264, 0.0012, 0.807], ["O", 0.9534, 0.0443, 0.6709], ["O", 0.0922, 0.0261, 0.7289], ["O", 0.3567, 0.1323, 0.8219], ["O", 0.5403, 0.1083, 0.8963], ["O", 0.5614, 0.8406, 0.6111], ["Zr", 0.3605, 0.0188, 0.7003], ["O", 0.1589, 0.0672, 0.4744], ["Zr", 0.6241, 0.6002, 0.5254], ["O", 0.1283, 0.981, 0.6078], ["Zr", 0.9115, 0.6925, 0.8948], ["Zr", 0.2419, 0.1053, 0.7829], ["Zr", 0.2921, 0.0648, 0.5142], ["O", 0.4499, 0.0783, 0.5294], ["O", 0.3162, 0.161, 0.7296], ["O", 0.2884, 0.727, 0.52], ["O", 0.6408, 0.6192, 0.4661], ["O", 0.547, 0.835, 0.7588], ["Zr", 0.2914, 0.2908, 0.9381], ["O", 0.2006, 0.5988, 0.5763], ["Zr", 0.6905, 0.2458, 0.6942], ["O", 0.8968, 0.5628, 0.927], ["Zr", 0.3006, 0.7288, 0.6708], ["O", 0.484, 0.5104, 0.5074], ["O", 0.0087, 0.397, 0.8921], ["O", 0.62, 0.1212, 0.4819], ["Zr", 0.2537, 0.2666, 0.682], ["O", 0.1628, 0.3992, 0.958], ["O", 0.3595, 0.1351, 0.9475], ["O", 0.2185, 0.0976, 0.6661], ["O", 0.3646, 0.9139, 0.4837], ["Zr", 0.0781, 0.2859, 0.8515], ["O", 0.9955, 0.4096, 0.8087], ["Sc", 0.2787, 0.0738, 0.6107], ["O", 0.052, 0.5379, 0.6296], ["Zr", 0.1002, 0.9449, 0.6707], ["O", 0.0301, 0.4223, 0.5161], ["Zr", 0.5789, 0.9977, 0.6401], ["Zr", 0.8387, 0.4735, 0.8093], ["O", 0.6696, 0.7397, 0.8218], ["O", 0.4658, 0.6593, 0.7901], ["O", 0.0676, 0.6402, 0.8743], ["O", 0.8312, 0.5954, 0.7663], ["O", 0.1256, 0.6187, 0.9588], ["O", 0.1674, 0.1882, 0.9706], ["O", 0.2287, 0.521, 0.8518], ["Zr", 0.9168, 0.7793, 0.5319], ["O", 0.6857, 0.4202, 0.7171], ["O", 0.3065, 0.9518, 0.756], ["O", 0.4709, 0.3593, 0.8181], ["O", 0.2416, 0.3757, 0.7291], ["O", 0.6134, 0.2344, 0.7497], ["Zr", 0.3814, 0.7986, 0.7803], ["O", 0.2015, 0.1411, 0.5602], ["O", 0.0134, 0.2155, 0.5331], ["O", 0.2121, 0.3099, 0.884], ["Zr", 0.5103, 0.4858, 0.9417], ["O", 0.5789, 0.1177, 0.9862], ["O", 0.6719, 0.9361, 0.8735], ["O", 0.7158, 0.4781, 0.5466], ["O", 0.8291, 0.8695, 0.5767], ["O", 0.7222, 0.9295, 0.6683], ["Zr", 0.5517, 0.4976, 0.685], ["Zr", 0.6691, 0.5994, 0.8616], ["Zr", 0.1034, 0.8695, 0.7646], ["O", 0.3266, 0.7084, 0.73], ["O", 0.2486, 0.4545, 0.5092], ["O", 0.9056, 0.799, 0.9414], ["Zr", 0.143, 0.6347, 0.8172], ["O", 0.569, 0.8878, 0.5192], ["O", 0.0242, 0.1416, 0.8611], ["O", 0.2768, 0.896, 0.6766], ["O", 0.0585, 0.2604, 0.7153], ["Zr", 0.1453, 0.5095, 0.9083], ["O", 0.9681, 0.458, 0.7183], ["Zr", 0.6077, 0.1387, 0.5439], ["O", 0.4198, 0.0337, 0.6386], ["Zr", 0.0306, 0.5405, 0.5642], ["Sc", 0.3062, 0.5301, 0.7285], ["O", 0.2841, 0.2313, 0.4985], ["O", 0.751, 0.8079, 0.7538], ["Zr", 0.4592, 0.3398, 0.6164], ["O", 0.473, 0.4708, 0.7386], ["Zr", 0.5997, 0.8947, 0.8233], ["O", 0.0925, 0.8181, 0.7097], ["Zr", 0.9529, 0.1302, 0.7219], ["O", 0.8911, 0.3678, 0.9744], ["O", 0.8965, 0.839, 0.4756], ["O", 0.4897, 0.6866, 0.5502], ["O", 0.8521, 0.6322, 0.8396], ["O", 0.2283, 0.5807, 0.677], ["O", 0.5413, 0.2565, 0.5757], ["O", 0.2246, 0.7697, 0.8029], ["O", 0.752, 0.2218, 0.5283], ["O", 0.3514, 0.4094, 0.6642], ["O", 0.4195, 0.362, 0.9742], ["Zr", 0.6147, 0.6783, 0.7662], ["O", 0.507, 0.6248, 0.9652], ["O", 0.0233, 0.719, 0.7872], ["Zr", 0.8496, 0.9745, 0.6297], ["O", 0.048, 0.74, 0.5699], ["O", 0.1749, 0.534, 0.7701], ["O", 0.3746, 0.4719, 0.5892], ["O", 0.6322, 0.1949, 0.8354], ["O", 0.9057, 0.8549, 0.8489], ["O", 0.8094, 0.0804, 0.8407], ["O", 0.1517, 0.254, 0.7951], ["O", 0.4451, 0.8764, 0.8294], ["O", 0.8611, 0.2574, 0.6859], ["O", 0.6524, 0.5284, 0.801], ["O", 0.5574, 0.33, 0.6658], ["O", 0.8823, 0.6728, 0.6796], ["O", 0.5281, 0.9848, 0.702], ["O", 0.0175, 0.9375, 0.5263], ["Zr", 0.9889, 0.6989, 0.637], ["Zr", 0.4745, 0.212, 0.8511], ["Zr", 0.492, 0.0294, 0.9471], ["O", 0.6793, 0.4541, 0.9463], ["Zr", 0.8829, 0.3208, 0.5339], ["Zr", 0.67, 0.8411, 0.564], ["O", 0.5238, 0.5352, 0.8821], ["O", 0.8899, 0.635, 0.5918], ["O", 0.9084, 0.0884, 0.5928], ["O", 0.1467, 0.3946, 0.5795], ["Zr", 0.7628, 0.5278, 0.6006], ["O", 0.8266, 0.464, 0.6545], ["Zr", 0.223, 0.4813, 0.6264], ["O", 0.7302, 0.7069, 0.8999], ["O", 0.9434, 0.9127, 0.7764], ["O", 0.9622, 0.6207, 0.5132], ["Zr", 0.1631, 0.3158, 0.5299]]}, "definitions": "The barrier for holes is the channel's valence edge less the insulator's, and that for electrons is the insulator's conduction edge less the channel's. By our own rule, the glass's valence edge passes over one filled level for every 20 anions, which in oxides usually puts it 0.2 to 0.7 eV under the highest, and with nitrogen can put it further. Its conduction edge passes over up to as many empty levels that are spread over fewer than ten atoms.", "run_times": ["r²SCAN and HSE06 on the channel's crystal in our DFT code (8 atoms): 52 s on 16 vCPUs (AMD EPYC).", "melt, quench and vibrations of the glass with PET-MAD, 6 runs (103 atoms): 1,187 to 2,094 s each on 4 vCPUs (AMD EPYC, Intel Xeon).", "r²SCAN relaxation of the glass in our DFT code, 6 runs (103 atoms): 127 to 1,680 s each on 16 vCPUs (AMD EPYC, Intel Xeon).", "levels of the glass in our DFT code, once with HSE06 and twice with dielectric-dependent PBE0, 6 runs (103 atoms): 206 to 635 s each on 16 vCPUs (AMD EPYC, Intel Xeon).", "melt and quench of the insulator on the channel with PET-MAD, 10 runs (262 atoms): 1,004 to 2,308 s each on 16 vCPUs (AMD EPYC).", "r²SCAN relaxation of the stack in our DFT code, 10 runs (262 atoms): 303 to 997 s each on 16 vCPUs (AMD EPYC, Intel Xeon)."]}